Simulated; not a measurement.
{"material": "amorphous SiO₂/largely crystalline HfO₂ with an oxide layer of 75% Tb and 25% P", "family": "dipole layers between amorphous silica and largely crystalline hafnia", "design": {"dopant": "Tb", "codopant": "P", "share": 25}, "added_cations_1e14_per_cm2": {"P": 1.81, "Tb": 5.44}, "method": "Learned potentials made this structure. NEP89 quenched the two films, and PET-MAD relaxed them, and then, with every mass set to 25 u, melted the middle of the stack at 5000 K, held it at 3200 K for 4.5 ps, cooled it to 1400 K in 9 ps and then to 100 K, and relaxed it. r²SCAN in our DFT code at 500 eV (PAW, Γ point, dipole correction) then relaxed it for up to 12 steps, towards 0.12 eV/Å. Atoms tagged 0 stayed where the potentials put them, and those tagged 2 moved as one body. The undoped stacks' and crystalline oxides' values were calculated beforehand in our DFT code, with the same PAW files. A threshold shift is the vacuum step of a blank, which is the same stack with a layer of HfO₂, less this stack's. The learned potential is poor for open 4f shells, so it melted Y in place of Tb, and only the DFT relaxation tells the two apart. There Tb is trivalent, with its 4f electrons held in the core, so their levels are left out of the gap. In trials with P alone, no chain of bonds joined the silica to the hafnia in 3 of 16 cells. The shift of such a cell is that of two separate faces with the oxide between them, and not of a bonded gate stack.", "check_against_measurements": "This method missed its check: for six elements, differences between mean shifts were 0.32 V off, where 0.25 was allowed and predicting no change gives 0.44. That supports a large change's direction, and not its size. The other quantities are unchecked. No measured shift was compared for P. No measured shift was compared for Tb.", "limits": "There is no silicon channel, gate metal or fixed charge, and the layer was put at the interface by hand. The potentials have no explicit long-range electrostatics. PET-MAD's energies favour large dipoles more than r²SCAN's do, so it probably exaggerates differences between layers. The slab's free faces can set its gap. The melt's height is fixed by an assumed volume for each oxide, which the added thickness mostly repeats.", "note": "This is one small glass. Its step scatters from glass to glass by 0.6 to 1.2 V, depending on the layer, so only the mean of many is a prediction. A state's shares are as our DFT code divides it among the atoms, and another division would give other shares.", "caution": "Some of these results are doubtful; see the notes after them.", "zero_of_the_shifts": "The blank only adds HfO₂ to HfO₂, which should shift nothing, yet its vacuum step lies 0.26 ± 0.05 V from that of the stack with no layer, for an unknown cause. So the zero of these shifts is unsure by about that much, and those from the blank were mostly more negative than the measured ones.", "threshold_shift_of_all_cells_V": {"mean": -0.314, "standard_error": 0.079, "cells": 126, "mean_from_the_stack_with_no_layer": -0.048}, "r2SCAN": {"vacuum_step_hafnia_less_silica_eV": -1.779, "slab_gap_eV": 4.098, "highest_filled_state_shares": {"O": 0.96, "Si": 0.0, "Hf": 0.01, "P": 0.0, "Tb": 0.02}, "lowest_empty_state_shares": {"O": 0.47, "Si": 0.0, "Hf": 0.53, "P": 0.0, "Tb": 0.0}, "threshold_shift_V": 1.031, "largest_force_left_eV_per_angstrom": 0.055, "dopants": {"P": {"effective_coordination_number": 3.87, "oxygen_bond_angstrom": 1.541, "share_of_its_oxygens_on_Si": 0.0, "share_of_its_oxygens_on_Hf": 0.62}, "Tb": {"effective_coordination_number": 5.97, "oxygen_bond_angstrom": 2.312, "share_of_its_oxygens_on_Si": 0.1, "share_of_its_oxygens_on_Hf": 0.86}}, "Si_O_Si_bridges": 48, "oxygens_on_one_Si": 1, "O_O_bonds": 0}, "structure_from_the_learned_potentials": {"cell_angstrom": [10.5, 10.5, 29.0], "elements": "O Si Si O Si Si O O O O O O O O Si Si O Si O O Si O Si O O O O O O O O O Si Si Si Si O Si O O O O O O O O O Si Si Si O O Si O Si Si Si O O Si O Si O O O O O O O O Si O O O O Hf O Hf Hf O O Hf O O Hf O O O O O O O O O Hf O O O O Hf Hf O Hf Hf Hf O O Hf O Hf O O Hf Hf Hf O Hf O Hf Hf O Hf O O O O O O O O O O O O Hf O O Hf O O Hf Hf O O O P Tb Tb O O Tb O Tb O O O O O O Tb Tb O P O O O", "tags": "0011110101001001111010101000011110000011100111111000010001011110000010012121122121112112222211121212122112222122222112121111111221211112222112121111111111111111111111", "positions_angstrom": [[3.792, 8.636, 7.406], [7.759, 6.128, 5.673], [9.668, 1.288, 9.237], [5.614, 9.415, 11.992], [10.496, 8.777, 8.701], [2.132, 9.438, 10.791], [2.529, 9.743, 5.477], [4.234, 5.225, 9.624], [0.84, 8.974, 7.28], [9.63, 7.388, 8.727], [9.82, 1.981, 7.809], [0.315, 0.647, 5.789], [1.074, 8.612, 9.904], [5.934, 2.507, 5.383], [5.158, 8.145, 8.147], [5.93, 0.477, 11.588], [8.339, 3.497, 11.845], [3.188, 1.145, 8.834], [4.641, 1.444, 11.886], [5.305, 6.587, 7.765], [0.827, 1.338, 11.78], [7.894, 6.068, 7.284], [5.025, 5.178, 11.047], [7.062, 10.428, 5.337], [6.33, 3.071, 9.485], [6.581, 5.103, 5.225], [7.075, 1.338, 7.535], [5.059, 8.904, 5.1], [7.426, 7.683, 5.264], [5.126, 8.307, 9.725], [3.166, 8.455, 11.535], [6.223, 0.5, 9.993], [7.709, 3.684, 10.229], [0.003, 4.905, 5.812], [1.467, 10.311, 6.562], [2.9, 5.617, 5.606], [6.392, 8.9, 7.405], [5.436, 4.038, 5.69], [4.158, 4.017, 11.826], [4.979, 6.662, 11.776], [8.479, 2.112, 9.93], [0.161, 3.307, 5.659], [8.515, 2.015, 5.486], [6.627, 4.883, 11.078], [1.332, 10.302, 11.919], [0.455, 1.554, 10.219], [3.148, 2.435, 9.852], [8.427, 2.118, 12.75], [6.1, 1.602, 8.795], [7.073, 1.446, 5.916], [10.377, 5.223, 7.411], [4.625, 1.343, 8.114], [3.629, 8.592, 5.77], [8.658, 4.816, 9.432], [6.535, 8.962, 5.766], [9.963, 1.967, 6.189], [4.356, 5.309, 8.03], [2.07, 2.313, 12.197], [9.2, 5.596, 5.091], [3.52, 2.562, 11.449], [3.049, 10.379, 9.84], [4.748, 8.207, 11.295], [9.609, 10.141, 9.011], [1.372, 5.433, 5.138], [4.016, 4.548, 5.019], [2.956, 5.472, 7.232], [5.168, 4.098, 7.306], [2.117, 0.875, 7.635], [9.994, 1.57, 12.736], [3.246, 7.139, 5.198], [9.157, 5.873, 8.264], [7.262, 1.042, 12.391], [4.247, 7.451, 23.981], [2.774, 8.809, 17.555], [0.75, 10.265, 23.936], [4.715, 1.734, 19.027], [0.481, 8.676, 20.377], [0.749, 3.645, 22.446], [4.25, 8.897, 22.459], [8.549, 1.514, 16.413], [6.001, 5.06, 21.964], [2.336, 9.159, 19.5], [1.674, 6.784, 19.209], [4.136, 8.685, 20.309], [4.248, 3.644, 22.448], [4.222, 10.404, 14.536], [3.032, 0.537, 19.27], [6.001, 10.31, 21.974], [0.748, 5.011, 23.921], [7.747, 10.265, 23.935], [7.751, 5.012, 23.921], [2.499, 5.059, 21.965], [0.887, 0.875, 15.883], [9.174, 1.536, 19.582], [1.966, 1.236, 17.543], [7.746, 2.207, 23.977], [9.371, 6.07, 18.796], [7.746, 7.452, 23.98], [6.413, 4.555, 17.763], [5.998, 6.307, 23.551], [6.004, 8.666, 19.578], [4.247, 2.205, 23.979], [0.749, 8.899, 22.461], [9.669, 5.948, 16.632], [7.063, 3.19, 16.281], [2.5, 2.53, 22.164], [9.499, 7.784, 22.169], [7.749, 8.898, 22.46], [9.498, 10.311, 21.979], [9.505, 3.366, 19.065], [5.998, 7.784, 22.168], [2.498, 10.311, 21.977], [9.498, 6.306, 23.551], [9.497, 1.064, 23.56], [2.498, 6.307, 23.551], [0.686, 2.692, 17.974], [10.493, 6.406, 20.254], [0.749, 2.207, 23.976], [9.46, 10.122, 19.734], [5.998, 1.06, 23.558], [8.896, 3.951, 17.173], [2.17, 6.838, 17.075], [5.916, 0.115, 19.136], [3.331, 2.706, 17.93], [7.831, 3.904, 20.24], [7.956, 7.309, 13.716], [8.599, 9.614, 18.023], [9.498, 2.532, 22.166], [4.253, 10.263, 23.933], [6.099, 6.685, 19.244], [4.25, 5.011, 23.921], [3.708, 5.72, 17.818], [4.516, 3.56, 20.138], [3.505, 7.218, 15.624], [6.147, 4.805, 19.711], [9.5, 5.059, 21.964], [5.997, 2.532, 22.165], [7.747, 3.646, 22.447], [2.499, 7.785, 22.169], [0.52, 4.306, 20.175], [4.267, 8.982, 16.016], [2.499, 1.062, 23.559], [7.862, 8.911, 20.389], [0.749, 7.451, 23.98], [6.454, 4.755, 15.144], [7.481, 7.98, 14.984], [2.426, 4.361, 18.905], [10.17, 2.771, 15.645], [3.336, 2.296, 15.125], [6.221, 2.161, 17.807], [6.942, 0.178, 17.108], [7.863, 7.057, 16.215], [7.848, 5.07, 13.5], [8.259, 2.82, 14.217], [1.034, 5.166, 17.03], [5.93, 8.049, 15.007], [4.151, 0.548, 16.806], [5.627, 8.63, 17.469], [8.07, 9.373, 15.257], [10.039, 9.747, 16.425], [5.593, 6.233, 16.733], [5.849, 1.657, 15.305], [4.352, 1.248, 15.331], [0.294, 7.658, 16.443], [9.607, 5.03, 14.875], [0.691, 10.291, 18.439]]}, "structure_after_r2SCAN": {"cell_angstrom": [10.5, 10.5, 29.0], "elements": "O Si Si O Si Si O O O O O O O O Si Si O Si O O Si O Si O O O O O O O O O Si Si Si Si O Si O O O O O O O O O Si Si Si O O Si O Si Si Si O O Si O Si O O O O O O O O Si O O O O Hf O Hf Hf O O Hf O O Hf O O O O O O O O O Hf O O O O Hf Hf O Hf Hf Hf O O Hf O Hf O O Hf Hf Hf O Hf O Hf Hf O Hf O O O O O O O O O O O O Hf O O Hf O O Hf Hf O O O P Tb Tb O O Tb O Tb O O O O O O Tb Tb O P O O O", "tags": "0011110101001001111010101000011110000011100111111000010001011110000010012121122121112112222211121212122112222122222112121111111221211112222112121111111111111111111111", "positions_angstrom": [[3.792, 8.636, 7.406], [7.759, 6.128, 5.673], [9.646, 1.25, 9.212], [5.596, 9.376, 11.973], [10.494, 8.764, 8.692], [2.126, 9.426, 10.79], [2.529, 9.743, 5.477], [4.214, 5.208, 9.618], [0.84, 8.974, 7.28], [9.632, 7.377, 8.733], [9.82, 1.981, 7.809], [0.315, 0.647, 5.789], [1.066, 8.61, 9.9], [5.934, 2.507, 5.383], [5.158, 8.145, 8.147], [5.903, 0.422, 11.538], [8.34, 3.427, 11.748], [3.189, 1.136, 8.83], [4.636, 1.42, 11.847], [5.305, 6.587, 7.765], [0.815, 1.313, 11.77], [7.894, 6.068, 7.284], [4.997, 5.148, 11.035], [7.062, 10.428, 5.337], [6.3, 3.046, 9.473], [6.581, 5.103, 5.225], [7.075, 1.338, 7.535], [5.059, 8.904, 5.1], [7.426, 7.683, 5.264], [5.105, 8.283, 9.724], [3.146, 8.424, 11.531], [6.195, 0.446, 9.95], [7.698, 3.644, 10.166], [0.003, 4.905, 5.812], [1.467, 10.311, 6.562], [2.9, 5.617, 5.606], [6.392, 8.9, 7.405], [5.436, 4.038, 5.69], [4.139, 3.99, 11.821], [4.96, 6.625, 11.768], [8.427, 2.051, 9.869], [0.161, 3.307, 5.659], [8.515, 2.015, 5.486], [6.602, 4.842, 11.056], [1.316, 10.278, 11.925], [0.409, 1.514, 10.221], [3.128, 2.428, 9.837], [8.387, 2.051, 12.649], [6.096, 1.577, 8.784], [7.073, 1.446, 5.916], [10.377, 5.223, 7.411], [4.625, 1.343, 8.114], [3.629, 8.592, 5.77], [8.643, 4.796, 9.41], [6.535, 8.962, 5.766], [9.963, 1.967, 6.189], [4.356, 5.309, 8.03], [2.05, 2.295, 12.165], [9.2, 5.596, 5.091], [3.506, 2.539, 11.43], [3.043, 10.375, 9.848], [4.729, 8.168, 11.287], [9.588, 10.114, 8.982], [1.372, 5.433, 5.138], [4.016, 4.548, 5.019], [2.956, 5.472, 7.232], [5.168, 4.098, 7.306], [2.117, 0.875, 7.635], [9.98, 1.565, 12.738], [3.246, 7.139, 5.198], [9.157, 5.873, 8.264], [7.267, 0.945, 12.299], [4.057, 7.24, 23.648], [2.593, 8.601, 17.21], [0.56, 10.054, 23.603], [4.558, 1.503, 18.696], [0.289, 8.449, 20.054], [0.559, 3.434, 22.113], [4.06, 8.686, 22.126], [8.464, 1.287, 16.146], [5.812, 4.849, 21.632], [2.15, 8.905, 19.162], [1.492, 6.598, 18.878], [3.95, 8.457, 19.979], [4.059, 3.434, 22.116], [4.034, 10.24, 14.248], [2.883, 0.283, 18.946], [5.811, 10.099, 21.642], [0.558, 4.8, 23.588], [7.557, 10.054, 23.603], [7.561, 4.801, 23.588], [2.31, 4.848, 21.632], [0.79, 0.682, 15.577], [8.956, 1.279, 19.249], [1.81, 1.007, 17.26], [7.557, 1.996, 23.644], [9.172, 5.945, 18.498], [7.557, 7.241, 23.647], [6.264, 4.364, 17.451], [5.808, 6.096, 23.218], [5.816, 8.445, 19.244], [4.057, 1.994, 23.646], [0.559, 8.688, 22.129], [9.497, 5.78, 16.344], [6.92, 3.008, 15.987], [2.31, 2.319, 21.831], [9.309, 7.573, 21.837], [7.559, 8.687, 22.127], [9.308, 10.1, 21.647], [9.32, 3.102, 18.762], [5.808, 7.573, 21.835], [2.308, 10.1, 21.644], [9.308, 6.095, 23.218], [9.307, 0.852, 23.227], [2.309, 6.096, 23.218], [0.52, 2.457, 17.695], [10.312, 6.206, 19.935], [0.559, 1.996, 23.643], [9.272, 9.87, 19.395], [5.808, 0.849, 23.225], [8.742, 3.764, 16.898], [2.003, 6.614, 16.732], [5.758, -0.108, 18.818], [3.165, 2.478, 17.626], [7.652, 3.688, 19.917], [7.809, 7.252, 13.349], [8.434, 9.35, 17.691], [9.308, 2.321, 21.833], [4.063, 10.052, 23.6], [5.906, 6.465, 18.936], [4.06, 4.8, 23.589], [3.528, 5.514, 17.51], [4.332, 3.347, 19.815], [3.351, 7.005, 15.298], [5.966, 4.588, 19.384], [9.31, 4.848, 21.631], [5.807, 2.32, 21.832], [7.558, 3.435, 22.114], [2.31, 7.574, 21.836], [0.308, 4.091, 19.852], [4.086, 8.78, 15.691], [2.309, 0.851, 23.226], [7.672, 8.682, 20.064], [0.559, 7.24, 23.647], [6.278, 4.58, 14.87], [7.311, 7.852, 14.639], [2.247, 4.144, 18.606], [10.086, 2.62, 15.394], [3.217, 2.13, 14.876], [6.082, 1.972, 17.516], [6.789, -0.024, 16.781], [7.711, 6.882, 15.829], [7.71, 5.013, 13.291], [8.111, 2.739, 14.091], [0.853, 4.942, 16.735], [5.765, 7.89, 14.676], [4.054, 0.349, 16.526], [5.439, 8.406, 17.151], [7.883, 9.238, 14.947], [9.884, 9.569, 16.076], [5.416, 6.054, 16.42], [5.715, 1.46, 15.006], [4.215, 1.064, 15.055], [0.138, 7.456, 16.131], [9.512, 4.897, 14.601], [0.515, 10.071, 18.134]]}, "notes_on_the_results": {"known_limit": "Where our DFT code holds a lanthanide's 4f shell in the core, it uses pslibrary's PAW files with an added f projector. That projector was set by agreement with VASP, so a repeat in VASP isn't wholly independent. "}, "run_times": ["melt and quench of 2 cells with the learned potential PET-MAD, 64 runs (166 atoms): 2,420 to 5,360 s each on 4 vCPUs (AMD EPYC, Intel Xeon).", "r²SCAN relaxation in our DFT code, 128 runs (166 atoms): 146 to 1,028 s each on 16 vCPUs (AMD EPYC, Intel Xeon).", "HSE06 single point in our DFT code, 4 runs (166 atoms): 544 to 955 s each on 16 vCPUs (AMD EPYC, Intel Xeon)."]}